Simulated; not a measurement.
{"formula": "MgMnRhPt", "space_group": "F-43m", "property": "relaxed structure and formation energy", "method": {"name": "r²SCAN", "program": "our DFT code", "known_error": "On magnetic metals in our tests, it missed measured formation enthalpies by 0.08 eV per atom and volumes by 2% on average. Its competing phases and elements may have used any of our builds. Put on one zero, their energies agreed within 0.13 meV per atom in nine of ten, but about one magnetic run in fifty ended in another state."}, "notes": ["A learned potential took the relaxation's first steps, and DFT finished it. No distortion of lower symmetry was looked for, except any that an order of spins or orbitals brings, so the crystal may be unstable against one.", "The values with spin–orbit coupling rest on a further run, with no atom moved and the spins started along c. All the others leave it out. In our tests on six compounds, our DFT code and VASP differed by 0.01 eV per atom on average in the coupling's effect on the formation energy.", "The hull is built from a list of measured and predicted phases of these elements, in the same method. Most of those were relaxed by a learned potential and then loosely by DFT, which in a few left the potential's cell as it was.", "In our tests the cohesive energies of 22 transition metals missed by 0.4 eV per atom on average, and a compound carries its elements' errors in proportion.", "The states at the Fermi level are averaged over about 0.1 eV.", "Our list of phases has no other structure of this formula, so none was compared.", "r²SCAN can give a metal moments that are too large, or that the real one lacks, and can choose the wrong order."], "caution": "Some of these results are doubtful; see the notes after them.", "structure": {"cell": {"a": 6.171}, "sites": [["Mg", "4a", 0, 0, 0], ["Mn", "4b", 0.5, 0.5, 0.5], ["Rh", "4c", 0.25, 0.25, 0.25], ["Pt", "4d", 0.75, 0.75, 0.75]], "relaxed_in": "r²SCAN", "before_relaxation": {"source": "a calculated one from the Alexandria database", "space_group": "F-43m", "cell": {"a": 6.2}, "sites": [["Mg", "4a", 0, 0, 0], ["Mn", "4b", 0.5, 0.5, 0.5], ["Rh", "4c", 0.25, 0.25, 0.25], ["Pt", "4d", 0.75, 0.75, 0.75]]}}, "values": {"formation_energy_eV_per_atom": -0.658, "energy_above_hull_meV_per_atom": 15, "cohesive_energy_eV_per_atom": 4.67, "band_gap_eV": 0.0, "states_at_fermi_level_per_eV_per_atom": 0.31, "unenhanced_sommerfeld_coefficient_mJ_per_K2_per_mol_of_atoms": 0.74, "density_g_per_cm3": 10.66, "volume_Å3_per_atom": 14.69, "magnetic_order": "ferromagnetic", "kind_of_order_is_decided_in_this_method": false, "net_moment_μB_per_formula_unit": 4.6, "formation_energy_with_spin_orbit_eV_per_atom": -0.641, "band_gap_with_spin_orbit_eV": 0.0, "states_at_fermi_level_with_spin_orbit_per_eV_per_atom": 0.34, "dimensions_of_bonding": 3, "is_polar": false, "nearest_neighbours_Å": {"Mg–Pt": 2.67, "Mg–Rh": 2.67, "Mn–Rh": 2.67}, "neighbours": {"Mg": "4 Pt at 2.67 Å, 4 Rh at 2.67 Å and 6 Mn at 3.09 Å", "Mn": "4 Rh at 2.67 Å, 4 Pt at 2.67 Å and 6 Mg at 3.09 Å", "Rh": "4 Mg at 2.67 Å, 4 Mn at 2.67 Å and 6 Pt at 3.09 Å", "Pt": "4 Mg at 2.67 Å, 4 Mn at 2.67 Å and 6 Rh at 3.09 Å"}, "lowest_mixture_of_other_formulas": [{"formula": "Mn4Rh3Pt", "space_group": "R-3m", "share_of_atoms": 0.5, "formation_energy_eV_per_atom": -0.518, "structure_is_by_analogy": true}, {"formula": "Mg3RhPt2", "space_group": "P-3m1", "share_of_atoms": 0.375, "formation_energy_eV_per_atom": -0.799, "structure_is_by_analogy": true}, {"formula": "MgPt", "space_group": "P4/mmm", "share_of_atoms": 0.125, "formation_energy_eV_per_atom": -0.912, "structure_is_by_analogy": true}], "energy_above_that_mixture_meV_per_atom": 15}, "notes_on_the_results": {"notes": ["The formation energy is relative to hcp Mg, antiferromagnetic δ-Mn (lower in r²SCAN than its usual form), fcc Rh and fcc Pt.", "The magnetic order is undecided, since the lowest states are too close to rank with confidence."]}, "run_times": {"relaxation_and_ground_state": ["The learned potential PET-OMat, first guess at the structure, which DFT may not use (4 atoms): 8 s on 4 vCPUs (AMD EPYC).", "Our DFT code, r²SCAN single point, 7 runs (spin-polarised): from 5 s (4 atoms, 8×8×8 k-mesh, light settings) to 40 s (16 atoms, 128 k-points, light settings) on 4 vCPUs, summing to 2.1 min.", "Our DFT code, r²SCAN single point (8 atoms, 2,048 k-points, spin-polarised): 10 s on 16 vCPUs (AMD EPYC).", "Our DFT code, r²SCAN relaxation (4 atoms, 9×9×9 k-mesh, spin-polarised, 4 steps): 10 s on 4 vCPUs (AMD EPYC).", "Our DFT code, r²SCAN relaxation, 3 runs (spin-polarised): from 6 s (4 atoms, 15×15×15 k-mesh, 3 steps) to 10 s (4 atoms, 16×16×16 k-mesh, 4 steps) on 16 vCPUs (AMD EPYC), summing to 25 s.", "Our DFT code, r²SCAN single point with band energies (4 atoms, 16×16×16 k-mesh, bands at 132 k-points, spin-polarised): 20 s on 4 vCPUs (AMD EPYC).", "Our DFT code, r²SCAN single point with density of states (4 atoms, 13×13×13 k-mesh, spin-polarised): 24 s on 4 vCPUs (Intel Xeon).", "Our DFT code, r²SCAN+SOC single point with density of states (4 atoms, 13×13×13 k-mesh): 15 s on 16 vCPUs (AMD EPYC).", "Together these used 26 vCPU-minutes."]}}